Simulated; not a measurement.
{"subject": "Segregation of Zn to the coincidence interface of Cu(111) with two sheets of graphene", "series": ["Guests at the coincidence interface of Cu(111) with two sheets of graphene, in which the guest changes", "Zn at the interfaces of Cu (fcc), in which the other material or the faces that meet changes"], "method": "Plane-wave PAW r²SCAN+rVV10, at a cutoff of 450 eV, with no spin–orbit coupling, zero-point energy or entropy. The periodic cell has 136 sites and one guest for every 0.66 nm² of the interface, 8.7 Å from its images. Its size is fixed, and its second interface, whose atoms are held, is 15.5 Å away across the Cu. The learned potential PET-MAD proposed forms at the interface from 23 starts. r²SCAN+rVV10 relaxed 6 of those forms, mostly the likeliest to be lowest. The perfect crystal, in a cell of 108 sites, was searched likewise. The starts had the guest both on sites and in holes, and an atom that it replaces goes to the perfect crystal. A guest beside a vacancy wasn't tried, and a large one may lie lower there. Nor was it tried on the sites of the C or inside that, where it may lie lower. Relaxations ran to 0.015 eV/Å, looser than the program's default, on 6 k-points with a Gaussian smearing of 0.25 eV. Each energy is a single point on 36 k-points, at a smearing of 0.15 eV, with a search for lower electronic states, extrapolated to no smearing. In those the program solves a few k-points and interpolates to the rest, which isn't its default, and the search's trials take a coarser mesh. The other cells' meshes are about as dense. The other methods are such single points on r²SCAN+rVV10's lowest structures, scaled to their own volume of Cu: rev-vdW-DF2 (390 eV, lengths × 1.0138) and RPBE+D4 (390 eV, lengths × 0.998). Neighbours are an element's atoms up to 1.25 times as far as its nearest. A segregation energy is a form's energy less that of the guest's lowest form in the perfect crystal, so a negative one means that the interface binds it. Whether the guest would dissolve or precipitate isn't tested.", "known_errors": "In our tests on 6 cases at interfaces, twice the area moved the lowest segregation energy by 0.04 eV on average (8% of the mean size, and at most 0.11 eV), and the change in the work of separation by 0.07 eV on average (8% of the mean size, and at most 0.18 eV). Harder searches on other potentials found a form over 0.05 eV lower, in the bulk or at the interface, in none of 20 random cases, and on the faces in 4 of 20. None of those tests had a compound wire or SiO2. ", "lab_check": "Too few measurements could be compared to pass or fail our segregation energies at interfaces. Against the only one, a loosely measured enthalpy at Al's interface with Al₂O₃, r²SCAN bound the guest too weakly, by 57% of the measured size.", "clean_interface": {"method": "r²SCAN+rVV10", "surface_cells_of_wire_and_partner": [12, 13], "angle_between_their_shortest_lattice_vectors_deg": 16.1, "wire_strain_percent": 0, "partner_principal_strains_percent": [-1.5, -1.5], "wire_thickness_A": 15.5, "partner_thickness_A": 6.6, "wire_atoms_in_a_full_layer": 12, "wire_atoms_added_at_the_interface": 0, "wires_outer_layers": [{"atoms": 12, "spacing_from_the_partners_first_layer_A": 3.26}], "pairs_across_the_interface": {"Cu-C": {"shortest_A": 3.28}}, "work_of_separation_J_m2": 0.49, "work_of_parting_one_layer_within_the_wire_J_m2": 3.25, "found_by": "learned potentials' searches over translations and the number of the wire's atoms, with the lowest forms relaxed in r²SCAN+rVV10. The orientation and termination were chosen, and the interface was kept sharp."}, "in_the_perfect_crystal": [{"form": "in place of Cu", "r²SCAN+rVV10": {"site_without_the_guest": {"neighbours": "12 Cu at a mean 2.52 Å", "Voronoi_volume_A3": 11.3}, "guest_to_neighbours_A": {"Cu": [2.53, 2.53, 2.53, 2.53, 2.53, 2.53, 2.53, 2.53, 2.53, 2.53, 2.53, 2.53]}, "guest_Voronoi_volume_A3": 11.5, "largest_move_of_the_host_A": 0.02, "guest_Bader_charge_e": 0.24}}], "at_the_interface": [{"form": "in place of Cu, 1.6 Å from the plane (the roomiest site)", "such_places_per_nm2": 4.56, "r²SCAN+rVV10": {"site_without_the_guest": {"neighbours": "9 Cu at a mean 2.51 Å and 8 C at a mean 3.72 Å", "Voronoi_volume_A3": 14.2}, "guest_to_neighbours_A": {"Cu": [2.53, 2.53, 2.53, 2.53, 2.53, 2.53, 2.59, 2.59, 2.59], "C": [3.22, 3.38, 3.5, 3.64, 3.78, 3.89, 3.91, 4.02]}, "guest_Voronoi_volume_A3": 14.7, "largest_move_of_the_host_A": 0.06, "guest_Bader_charge_e": 0.21, "segregation_energy_eV": -0.19}}, {"form": "in place of Cu, 1.6 Å from the plane", "such_places_per_nm2": 4.56, "r²SCAN+rVV10": {"site_without_the_guest": {"neighbours": "9 Cu at a mean 2.51 Å and 8 C at a mean 3.72 Å", "Voronoi_volume_A3": 14.2}, "guest_to_neighbours_A": {"Cu": [2.53, 2.53, 2.53, 2.53, 2.53, 2.53, 2.59, 2.59, 2.59], "C": [3.23, 3.37, 3.52, 3.64, 3.77, 3.89, 3.91, 4.02]}, "guest_Voronoi_volume_A3": 14.7, "largest_move_of_the_host_A": 0.06, "guest_Bader_charge_e": 0.21, "segregation_energy_eV": -0.19}}, {"form": "in place of Cu, 1.6 Å from the plane", "such_places_per_nm2": 4.56, "r²SCAN+rVV10": {"site_without_the_guest": {"neighbours": "9 Cu at a mean 2.51 Å and 8 C at a mean 3.69 Å", "Voronoi_volume_A3": 14.2}, "guest_to_neighbours_A": {"Cu": [2.53, 2.53, 2.53, 2.53, 2.53, 2.53, 2.59, 2.59, 2.59], "C": [3.3, 3.31, 3.58, 3.6, 3.84, 3.84, 3.85, 3.85]}, "guest_Voronoi_volume_A3": 14.7, "largest_move_of_the_host_A": 0.05, "guest_Bader_charge_e": 0.21, "segregation_energy_eV": -0.19}}, {"form": "in place of Cu, 1.6 Å from the plane", "such_places_per_nm2": 4.56, "r²SCAN+rVV10": {"site_without_the_guest": {"neighbours": "9 Cu at a mean 2.51 Å and 8 C at a mean 3.70 Å", "Voronoi_volume_A3": 14.2}, "guest_to_neighbours_A": {"Cu": [2.53, 2.53, 2.53, 2.53, 2.53, 2.53, 2.58, 2.58, 2.59], "C": [3.39, 3.4, 3.51, 3.54, 3.64, 3.65, 4.03, 4.06, 4.23]}, "guest_Voronoi_volume_A3": 14.7, "largest_move_of_the_host_A": 0.07, "guest_Bader_charge_e": 0.21, "segregation_energy_eV": -0.18}}, {"form": "in place of Cu, 3.7 Å from the plane (the tightest site)", "such_places_per_nm2": 4.56, "r²SCAN+rVV10": {"site_without_the_guest": {"neighbours": "12 Cu at a mean 2.51 Å", "Voronoi_volume_A3": 11.2}, "guest_to_neighbours_A": {"Cu": [2.52, 2.52, 2.52, 2.53, 2.53, 2.53, 2.53, 2.53, 2.53, 2.53, 2.53, 2.53]}, "guest_Voronoi_volume_A3": 11.4, "largest_move_of_the_host_A": 0.04, "guest_Bader_charge_e": 0.27, "segregation_energy_eV": 0.05}}, {"form": "in place of Cu, 3.7 Å from the plane", "such_places_per_nm2": 4.56, "r²SCAN+rVV10": {"site_without_the_guest": {"neighbours": "12 Cu at a mean 2.51 Å", "Voronoi_volume_A3": 11.2}, "guest_to_neighbours_A": {"Cu": [2.52, 2.52, 2.52, 2.53, 2.53, 2.53, 2.53, 2.53, 2.53, 2.53, 2.53, 2.53]}, "guest_Voronoi_volume_A3": 11.4, "largest_move_of_the_host_A": 0.08, "guest_Bader_charge_e": 0.27, "segregation_energy_eV": 0.05}}], "lowest_form": {"segregation_energy_eV": {"r²SCAN+rVV10": -0.19, "rev-vdW-DF2": -0.19, "RPBE+D4": -0.29}, "agreement": "The methods agree on the sign. In r²SCAN+rVV10, rev-vdW-DF2 and RPBE+D4 the interface binds the guest. They span 0.10 eV, or 34% of the largest."}, "cohesion": {"method": "The cell is parted between its two materials by 13 Å of vacuum, with a dipole correction, and relaxed. The change in the work of separation is the guest's energy on the faces less that in its lowest form at the interface (Rice and Wang's measure), so a positive one strengthens it and a negative one embrittles it. This is ideal brittle parting, with no plasticity, and it matters only as far as the guest gathers there. r²SCAN+rVV10 relaxed 4 of the potential's forms on the faces. The two materials stay joined at the cell's second interface.", "lab_check": "This sort missed its lab check, of the sign of a guest's effect on adhesion. With the guest in the lowest form that counted on either face, r²SCAN (in some cases r²SCAN+rVV10) had the right sign in 12 of 13 cases where it lowers a measured adhesion, and in 6 of 11 where it raises one (3 of 11 before we found values on oxides' faces unsound, and stopped counting them). With the guest kept on the wire's face those were 9 of 13 and 9 of 11. Most of the measurements are loose, and a bare face can be far more reactive than a real one.", "with_the_guest_on_the_face_of_the_wire": {"form": "in place of Cu, 0.2 Å beyond the outermost plane of the face of Cu", "r²SCAN+rVV10": {"site_without_the_guest": {"neighbours": "9 Cu at a mean 2.51 Å"}, "guest_to_neighbours_A": {"Cu": [2.53, 2.53, 2.53, 2.53, 2.53, 2.53, 2.63, 2.63, 2.63]}, "largest_move_of_the_host_A": 0.15, "guest_Bader_charge_e": 0.19, "change_in_work_function_eV": 0.0, "segregation_energy_eV": -0.25}, "change_in_work_of_separation_eV_per_guest": {"r²SCAN+rVV10": -0.06, "rev-vdW-DF2": -0.04, "RPBE+D4": -0.1}, "at_this_coverage": {"r²SCAN+rVV10": {"J_m2": -0.01, "percent_of_the_clean_work": -3.0}}, "agreement": "In r²SCAN+rVV10 and RPBE+D4 it lowers the work of separation of the interface. In rev-vdW-DF2 the value is within 0.05 eV of zero. They span 0.06 eV, or 60% of the largest."}, "with_the_guest_on_the_face_of_the_other_material": {"form": "added, 3.3 Å beyond the outermost plane of the face of C", "r²SCAN+rVV10": {"guest_to_neighbours_A": {"C": [3.53, 3.54, 3.55, 3.56, 3.56, 3.57, 4.26, 4.27, 4.28, 4.3, 4.31, 4.32]}, "largest_move_of_the_host_A": 0.06, "guest_Bader_charge_e": 0.03, "change_in_work_function_eV": 0.22, "segregation_energy_eV": 1.82}, "change_in_work_of_separation_eV_per_guest": {"r²SCAN+rVV10": 2.01, "rev-vdW-DF2": 1.42, "RPBE+D4": 1.47}, "at_this_coverage": {"r²SCAN+rVV10": {"J_m2": 0.49, "percent_of_the_clean_work": 99.8}}, "agreement": "The methods agree on the sign. In r²SCAN+rVV10, rev-vdW-DF2 and RPBE+D4 it raises the work of this parting, which isn't the easiest. They span 0.59 eV, or 29% of the largest."}}, "structure": {"about": "The lowest form at the interface, relaxed in r²SCAN+rVV10, in Å, from the guest outwards. The interface is normal to z.", "cell": [[7.552, 4.36, 0.0], [-7.552, 4.36, 0.0], [0.0, 0.0, 22.1]], "atoms": "Zn 0.00 0.00 0.00; Cu -1.26 2.19 -0.10; Cu 1.26 2.19 -0.10; Cu 1.26 -2.19 -0.10; Cu -1.26 -2.19 -0.11; Cu -2.53 0.00 -0.10; Cu 2.53 0.00 -0.10; Cu -1.26 0.73 -2.14; Cu 1.26 0.73 -2.14; Cu 0.00 -1.46 -2.14; C -0.37 0.13 3.20; C 0.99 0.47 3.20; C -0.75 -1.21 3.20; Cu 0.00 2.91 -2.14; Cu 2.52 -1.46 -2.14; Cu -2.52 -1.46 -2.14; C -1.34 1.14 3.19; C 1.96 -0.54 3.19; C 0.21 -2.22 3.19; C 1.38 1.81 3.19; C 1.57 -1.88 3.18; C -2.11 -1.55 3.20; C -0.95 2.48 3.18; C -2.69 0.80 3.18; C 0.41 2.81 3.18; Cu -3.77 2.18 -0.10; Cu 3.78 2.18 -0.11; Cu 0.00 -4.36 -0.10; Cu -2.52 2.90 -2.14; Cu 2.52 2.91 -2.14; Cu -3.78 0.73 -2.14; Cu 3.78 0.73 -2.14; Cu -0.01 1.45 -4.18; Cu 1.25 -0.73 -4.19; Cu -1.26 -0.73 -4.19; C -3.08 -0.54 3.19; C 3.31 -0.20 3.18; C 2.73 2.14 3.18; C -0.17 -3.56 3.19; C -2.50 -2.89 3.19; C 2.54 -2.89 3.17; C 3.70 1.14 3.19; Cu -5.04 0.00 -0.10; Cu 5.04 0.00 -0.11; Cu 2.52 1.45 -4.19; Cu -2.53 1.45 -4.19; Cu -0.01 -2.92 -4.19; C -3.66 1.81 3.18; C 4.28 -1.21 3.18; C -4.43 -0.88 3.18; Cu 1.25 3.63 -4.19; Cu 3.77 -0.73 -4.19; Cu -1.27 3.63 -4.19; Cu -3.78 -0.73 -4.19; Cu 0.00 0.00 -6.24; C -5.40 0.13 3.17; C 5.64 -0.88 3.18; C 0.96 0.44 6.46; C 0.57 -0.90 6.47; C -0.01 1.44 6.46; C -0.78 -1.24 6.47; Cu -6.29 0.72 -2.14; Cu 6.29 0.72 -2.14; C -1.36 1.11 6.46; Cu 5.03 1.45 -4.19; C -1.75 -0.23 6.47; Cu -5.04 1.45 -4.19; Cu 1.26 2.18 -6.24; Cu -1.26 2.18 -6.24; Cu 2.51 0.00 -6.24; Cu 1.26 -2.18 -6.24; Cu -2.52 0.00 -6.24; Cu -1.26 -2.18 -6.24; C 6.02 0.47 3.19; C 2.32 0.77 6.47; C 1.54 -1.91 6.47; C 0.38 2.79 6.46; C -1.17 -2.58 6.47; C -2.33 2.12 6.47; C -3.11 -0.57 6.47; C 3.28 -0.23 6.47; C 2.90 -1.57 6.47; C 2.70 2.12 6.47; C 1.15 -3.25 6.47; C 1.74 3.12 6.47; C -0.20 -3.59 6.47; C -6.76 -0.21 3.18; C -0.59 3.79 6.47; C -3.49 -1.91 6.47; Cu 0.00 4.35 -6.24; Cu 3.77 2.18 -6.24; Cu -3.78 2.18 -6.24; C -3.69 1.78 6.47; C -4.07 0.44 6.47; C 4.64 0.10 6.47; Cu 5.03 0.00 -6.24; Cu -5.04 0.00 -6.24; C 5.03 1.44 6.47; Cu 1.26 0.72 -8.29; Cu -1.26 0.72 -8.29; Cu 0.00 -1.46 -8.29; C -5.43 0.10 6.47; C 5.61 -0.90 6.47; Cu 0.00 2.90 -8.29; Cu 2.51 -1.46 -8.29; Cu -2.52 -1.46 -8.29; Cu 2.51 2.90 -8.29; Cu 3.77 0.72 -8.29; Cu -2.52 2.90 -8.29; Cu -3.78 0.72 -8.29; Cu -0.01 -0.01 9.74; Cu 2.51 -0.01 9.73; Cu 1.25 -2.19 9.73; Cu -1.27 -2.19 9.73; Cu 1.25 2.17 9.74; Cu -1.27 2.17 9.74; Cu -2.52 -0.01 9.73; Cu 6.29 0.72 -8.29; Cu -0.01 1.44 -10.33; Cu -6.30 0.72 -8.29; Cu 1.25 -0.74 -10.33; Cu -1.27 -0.74 -10.33; Cu 3.77 2.17 9.73; Cu -0.01 4.35 9.73; Cu -3.78 2.17 9.73; Cu 2.51 1.45 -10.34; Cu -2.53 1.44 -10.33; Cu -0.01 -2.91 -10.34; Cu 5.03 -0.01 9.73; Cu -5.04 -0.01 9.73; Cu 1.25 3.63 -10.33; Cu -1.27 3.63 -10.34; Cu 3.77 -0.74 -10.34; Cu -3.79 -0.74 -10.34; Cu 5.03 1.45 -10.34; Cu -5.04 1.45 -10.34"}, "run_times": ["r²SCAN+rVV10 stresses of the perfect crystal, for its lattice, in the DFT code (1 atoms): 5 s on 16 vCPUs (AMD EPYC).", "relaxations with the learned potential PET-MAD, which propose the guest's sites, 3 runs (108 to 136 atoms): 113 to 181 s each on 16 vCPUs (AMD EPYC, Intel Xeon).", "r²SCAN+rVV10 relaxation, 18 runs (108 to 137 atoms): 95 to 4,105 s each on 8 vCPUs (AMD EPYC, AMD EPYC 9755, Intel Xeon).", "r²SCAN+rVV10 single point, with a search for lower electronic states, in the DFT code, 4 runs (108 to 136 atoms): 357 to 1,132 s each on 16 vCPUs (AMD EPYC, Intel Xeon).", "rev-vdW-DF2 stresses of the perfect crystal, for its lattice, in the DFT code (1 atoms): 6 s on 16 vCPUs (AMD EPYC).", "rev-vdW-DF2 single point, with a search for lower electronic states, in the DFT code, 2 runs (108 atoms): 392 to 2,359 s each on 8 vCPUs (AMD EPYC, Intel Xeon).", "RPBE+D4 stresses of the perfect crystal, for its lattice, in the DFT code (1 atoms): 6 s on 16 vCPUs (AMD EPYC).", "RPBE+D4 single point, with a search for lower electronic states, in the DFT code, 2 runs (108 atoms): 452 to 645 s each on 8 vCPUs (AMD EPYC, Intel Xeon).", "r²SCAN+rVV10 single point, with a search for lower electronic states, in the DFT code, 8 runs (136 to 137 atoms): 34 to 63 s each on one H100.", "rev-vdW-DF2 single point, with a search for lower electronic states, in the DFT code, 3 runs (136 to 137 atoms): 27 to 30 s each on one H100.", "rev-vdW-DF2 single point, with a search for lower electronic states, in the DFT code (136 atoms): 227 s on 16 vCPUs (AMD EPYC).", "RPBE+D4 single point, with a search for lower electronic states, in the DFT code, 3 runs (136 to 137 atoms): 24 to 27 s each on one H100.", "RPBE+D4 single point, with a search for lower electronic states, in the DFT code (136 atoms): 257 s on 16 vCPUs (AMD EPYC).", "rev-vdW-DF2 single point, with a search for lower electronic states, in the DFT code (136 atoms): 24 s on one H200.", "RPBE+D4 single point, with a search for lower electronic states, in the DFT code (136 atoms): 29 s on one H200."]}